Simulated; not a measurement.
{"formula": "Ti2Ta2C3", "space_group": "C2/m", "property": "surface energy and work function", "of": {"face": "(2 0 1)", "termination": "Ti, with C at 0.37 Å beneath it as cut"}, "method": {"name": "r²SCAN on a slab", "program": "dft", "known_error": "In our r²SCAN tests, work functions were 0.2 eV too low on average and up to 0.7 (37 faces of 16 crystals), and five elements' mean surface energies within 21% of measurement; compounds' are untested."}, "notes": ["The surface stress is rough: in our test on one face of a metal, it went from 0.8 to 1.9 N/m with the mesh and the thickness.", "The slab is bare and stoichiometric. A learned potential (PET-OMat) chose its cut and starting positions, from which r²SCAN relaxed it. A reconstruction may have been missed, and no other thickness was tried.", "The values leave out spin–orbit coupling."], "structure": {"cell": {"a": 10.37, "b": 3.117, "c": 5.326, "beta": 101.69}, "sites": [["Ti", "4i", 0.1375, 0, 0.3663], ["Ta", "4i", 0.377, 0, 0.1182], ["C", "2a", 0, 0, 0], ["C", "4i", 0.2496, 0, 0.7477]], "relaxed_in": "r²SCAN", "starting_structure": "a calculated one from the Alexandria database", "slab": {"atoms": 28, "thickness_A": 13.3, "surface_cell": {"a": 3.12, "b": 8.3, "gamma": 79.2}}}, "values": {"surface_energy_J_per_m2": 2.42, "work_function_eV": 3.31, "tensile_surface_stress_averaged_over_directions_N_per_m": 2.3, "outer_atoms_move_out_from_slab_middle_A": {"Ti": -0.11}}, "ground_state": {"method": "r²SCAN", "program": "dft", "energy_above_hull_meV_per_atom": 21, "magnetic_order": "none"}, "notes_on_the_results": {"notes": ["The cut breaks 31.5 Ti–Ta (2.99 to 3.17 Å), 7.9 Ta–C (2.14 Å), 7.9 Ta–Ta (3.10 Å), 7.9 Ti–C (2.17 Å) and 3.9 Ti–Ti (3.44 Å) bonds per nm², for the two new faces together."]}, "run_times": {"this_property": ["The learned potential PET-OMat, first guess at the structure, which DFT may not use (7 atoms): 7 s on 4 vCPUs (Intel Xeon).", "The learned potential PET-OMat, screening and relaxations of candidate slabs, 3 runs (at most 112 atoms): from 31 s (1 face) to 2.1 min (15 faces) on 16 vCPUs, summing to 3.5 min.", "r²SCAN relaxation in a fixed cell, 2 runs (cell with vacuum): 2.1 min (28 atoms, 60 k-points, 7 steps) and 3.6 min (21 atoms, 84 k-points, 6 steps) on 4 vCPUs.", "r²SCAN relaxation in a fixed cell, 2 runs (cell with vacuum, 5 steps): 47 s (21 atoms, 84 k-points) and 75 s (42 atoms, 42 k-points) on 16 vCPUs (Intel Xeon).", "r²SCAN single point, 4 runs: from 72 s (7 atoms, 2,340 k-points) to 4.7 min (28 atoms, 126 k-points, cell with vacuum) on 4 vCPUs, summing to 8.7 min.", "r²SCAN single point, 4 runs: from 33 s (7 atoms, 2,574 k-points) to 91 s (42 atoms, 99 k-points, cell with vacuum) on 16 vCPUs (Intel Xeon), summing to 3.8 min.", "Together these used 3.5 vCPU-hours.", "These runs were for 4 cuts of its faces together."]}}